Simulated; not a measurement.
{"formula": "Tl2CuCdCl5", "space_group": "Cmc2_1", "property": "Bader charges", "method": {"name": "r²SCAN+rVV10, with Bader's analysis of the density", "program": "our DFT code", "known_error": "In our tests on over 100 crystals, our DFT code's and VASP's mean charges of an element differed by 0.01 e in the median, and by about 0.3 e at most, in perchlorates, where our DFT code's match a calculation with all the electrons."}, "notes": ["A Bader charge is not an oxidation state: in a salt it's usually smaller, and in an alloy it also counts how the atoms share the space.", "Our own script averages the atoms' charges, and gives any maximum of the density on a bond between two like atoms of a non-metal or metalloid to those atoms.", "The values leave out spin–orbit coupling.", "The remaining notes are on the crystal's structure and ground state.", "r²SCAN binds monovalent Cu in halides too weakly against divalent Cu and the metal, by 0.3 to 0.5 eV for each Cu atom in our tests against measurement. So it makes the real CuCl, CuBr and CuI unstable, and halides with less Cu too stable.", "r²SCAN+rVV10 puts Cu's and Ag's filled d levels too high, so such a compound's gap is typically 1 to 2 eV too narrow, and can close.", "With spin–orbit coupling a gap in r²SCAN+rVV10 is usually too narrow, so it needn't be nearer the real one than the gap without."], "structure": {"cell": {"a": 3.944, "b": 17.76, "c": 13.097}, "sites": [["Tl", "4a", 0, 0.1155, 0], ["Tl", "4a", 0, 0.1304, 0.3656], ["Cu", "4a", 0, 0.4612, 0.2597], ["Cd", "4a", 0, 0.1984, 0.6724], ["Cl", "4a", 0, 0.0469, 0.6701], ["Cl", "4a", 0, 0.2989, 0.0388], ["Cl", "4a", 0, 0.3128, 0.3099], ["Cl", "4a", 0, 0.344, 0.6805], ["Cl", "4a", 0, 0.5046, 0.4193]], "relaxed_in": "r²SCAN+rVV10", "starting_structure": "a calculated one from the Alexandria database"}, "values": {"mean_charges_e": {"Tl": 0.75, "Cu": 0.63, "Cd": 1.22, "Cl": -0.67}, "mean_basin_volumes_Å3": {"Tl": 29.0, "Cu": 14.9, "Cd": 16.0, "Cl": 28.1}}, "ground_state": {"method": "r²SCAN+rVV10", "program": "our DFT code", "energy_above_hull_meV_per_atom": 24, "magnetic_order": "none"}, "run_times": {"this_property": ["Our DFT code, r²SCAN+rVV10 single point with Bader charges (18 atoms, 120 k-points): 28 s on 16 vCPUs (Intel Xeon)."]}}